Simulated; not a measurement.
{"formula": "ZrPt5P", "space_group": "P4/mmm", "property": "orbital make-up of the electronic states", "method": {"name": "r²SCAN, with Löwdin's projections of the states", "program": "our DFT code", "known_error": "In our tests on 61 crystals, our DFT code and VASP agreed within 0.05 eV on a centre and 1 point on a share nine times in ten, but another choice of orbitals often changes a share by 10 to 60% of itself, and typically moves a centre by 0.1 eV, or by 0.3 for an early metal's d and 0.7 for a metal's p."}, "notes": ["Our DFT code projects the states on free atoms' orbitals, made orthogonal by Löwdin's method, and our own script averages over energy, so counts and shares are approximate.", "A shell's centre is the mean energy of the middle 80% of its filled states, over all its element's atoms, and its marks are the means around their 10% and 90% points. Its count includes its share of the bonds, so a formally empty shell has one too.", "Energies are from the Fermi level, and states are counted down to −12 eV, or −17 for Zr 4d and P 3p. A shell may have gaps between its marks, so its centre is a mean and needn't be a level. Weight in a distant band can pull a mark far out, and the centre too.", "Densities of states are of both spins, and are converged to about 5%, except beside narrow peaks and in dips. Those at the Fermi level are averaged over about 0.1 eV, so beside a steep edge they take in its tail.", "The rest of the states lies in shells that aren't named, such as most elements' outer s, or in no orbital, as between the atoms. Most metals' empty p shells aren't projected on, so their neighbours' counts and shares take in part of that weight.", "These states are calculated without spin–orbit coupling, which would split Pt 5d."], "structure": {"cell": {"a": 3.999, "c": 6.963}, "sites": [["Zr", "1a", 0, 0, 0], ["Pt", "1c", 0.5, 0.5, 0], ["Pt", "4i", 0, 0.5, 0.2932], ["P", "1d", 0.5, 0.5, 0.5]], "relaxed_in": "r²SCAN", "starting_structure": "a calculated one, made by putting other elements into a structure from the Materials Project or the Crystallography Open Database and relaxing it with the learned potential PET-OMat"}, "values": {"filled_shells": {"Zr 4d": {"electrons_per_atom": 2.9, "centre_eV": -4.34, "lower_mark_eV": -6.7, "upper_mark_eV": -1.7}, "Pt 5d": {"electrons_per_atom": 8.9, "centre_eV": -4.25, "lower_mark_eV": -6.6, "upper_mark_eV": -2.0}, "P 3p": {"electrons_per_atom": 3.5, "centre_eV": -6.56, "lower_mark_eV": -8.7, "upper_mark_eV": -2.0}}, "states_at_the_fermi_level_per_eV_per_atom": 0.35, "mean_states_per_eV_per_atom_in_ranges_from_the_fermi_level": {"−1.5 to 0 eV": 0.33, "−0.3 to 0 eV": 0.39, "0 to 0.3 eV": 0.31, "0 to 1.5 eV": 0.61}, "shares_at_the_fermi_level_percent": {"Pt 5d": 55, "P 3p": 15, "Zr 4d": 9, "the rest": 21}, "states_at_the_fermi_level_per_eV_per_atom_of_its_element": {"Zr 4d": 0.23, "Pt 5d": 0.27, "P 3p": 0.35}}, "ground_state": {"method": "r²SCAN", "program": "our DFT code", "energy_above_hull_meV_per_atom": 2, "magnetic_order": "none"}, "notes_on_the_results": {"notes": ["Within 1.5 eV of the Fermi level the density of states, per eV and atom and averaged over about 0.1 eV, is highest (0.91) at +1.15 eV. Within 1.5 eV of the Fermi level it is lowest (0.13) at −0.55 eV."]}, "run_times": {"this_property": ["Our DFT code, r²SCAN single point with density of states (7 atoms, 405 k-points, 2,890-point k-mesh for the density of states): 36 s on 4 vCPUs (AMD EPYC)."]}}